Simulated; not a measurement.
{"formula": "LiClO4·H2O", "space_group": "C2/c", "property": "orbital make-up of the electronic states", "method": {"name": "r²SCAN, with Löwdin's projections of the states", "program": "our DFT code", "known_error": "In our tests on 61 crystals, our DFT code and VASP agreed within 0.05 eV on a centre and 1 point on a share nine times in ten, but another choice of orbitals often changes a share by 10 to 60% of itself, and typically moves a centre by 0.1 eV, or by 0.3 for an early metal's d and 0.7 for a metal's p."}, "notes": ["Our DFT code projects the states on free atoms' orbitals, made orthogonal by Löwdin's method, and our own script averages over energy, so counts and shares are approximate.", "A shell's centre is the mean energy of the middle 80% of its filled states, over all its element's atoms, and its marks are the means around their 10% and 90% points. Its count includes its share of the bonds, so a formally empty shell has one too.", "What a shell has below the lowest energy that is counted, as in the 2s bands of N, O and F, is left out, so its count can be short.", "Energies are from the valence-band top, and states are counted down to −12 eV. A shell may have gaps between its marks, so its centre is a mean and needn't be a level. Weight in a distant band can pull a mark far out, and the centre too.", "The shares of the highest filled and the lowest empty state are means over any states that are degenerate with them. Those within 0.3 eV can differ, since a flatter band nearby can outweigh that state.", "The remaining notes are on the crystal's structure and ground state.", "The gap in r²SCAN is typically 20 to 30% too narrow, by our tests."], "caution": "Some of these results are doubtful; see the notes after them.", "structure": {"cell": {"a": 14.254, "b": 5.308, "c": 10.291, "beta": 111.58}, "sites": [["Li", "4c", 0.25, 0.25, 0], ["Li", "4e", 0, 0.5709, 0.25], ["H", "8f", 0.0986, 0.4515, 0.0168], ["H", "8f", 0.1409, 0.3573, 0.439], ["Cl", "8f", 0.1297, 0.0497, 0.2086], ["O", "8f", 0.0669, 0.1689, 0.6566], ["O", "8f", 0.0697, 0.2767, 0.163], ["O", "8f", 0.1214, 0.4675, 0.9391], ["O", "8f", 0.1707, 0.0454, 0.3604], ["O", "8f", 0.2106, 0.0504, 0.1563]], "relaxed_in": "r²SCAN", "starting_structure": "a calculated one from the Materials Project"}, "values": {"filled_shells": {"H 1s": {"electrons_per_atom": 0.4, "centre_eV": -6.32, "lower_mark_eV": -7.7, "upper_mark_eV": -3.4}, "Cl 3p": {"electrons_per_atom": 1.4, "centre_eV": -7.24, "lower_mark_eV": -7.6, "upper_mark_eV": -5.3}, "O 2p": {"electrons_per_atom": 4.8, "centre_eV": -2.8, "lower_mark_eV": -7.2, "upper_mark_eV": -0.2}}, "shares_within_0.3_eV_of_the_valence_band_top_percent": {"O 2p": 99, "the rest": 1}, "shares_within_0.3_eV_of_the_conduction_band_bottom_percent": {"O 2p": 19, "H 1s": 11, "Cl 3p": 1, "the rest": 69}, "shares_of_the_highest_filled_state_percent": {"O 2p": 100}, "shares_of_the_lowest_empty_state_percent": {"O 2p": 16, "H 1s": 11, "Cl 3p": 1, "the rest": 72}}, "ground_state": {"method": "r²SCAN", "program": "our DFT code", "energy_above_hull_meV_per_atom": 34, "magnetic_order": "none"}, "notes_on_the_results": {"notes": ["The rest of the states lies in shells that aren't named, such as most elements' outer s, or in no orbital, as between the atoms. At the conduction-band bottom it is so large that the named shells are a poor description. Most metals' empty p shells aren't projected on, so their neighbours' counts and shares take in part of that weight."]}, "run_times": {"this_property": ["Our DFT code, r²SCAN single point with density of states (36 atoms, 75 k-points, 726-point k-mesh for the density of states): 75 s on 16 vCPUs (AMD EPYC)."]}}